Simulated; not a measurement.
{"series": "The hops that limit the travel of guests with a vacancy of Al in θ-Al2O3, at the charge -4", "what_changes": "the guest", "about": "These values are gathered from the members' own records, and the series may have further members that aren't given here. A pair of members is compared in the methods that have both. The methods disagree on it if two put it in opposite orders, each by more than any stated margin, and it's otherwise too close to tell if one is within that margin. Signs are counted likewise. A percentage is null where the mean size is within the margin. Agreement between methods doesn't show that they're right.", "quantities": [{"quantity": "the migration volume, in Å³"}]}